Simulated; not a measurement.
{"material": "amorphous SiO₂/largely crystalline HfO₂ with an oxide layer of 75% Gd and 25% Th", "family": "dipole layers between amorphous silica and largely crystalline hafnia", "design": {"dopant": "Gd", "codopant": "Th", "share": 25}, "added_cations_1e14_per_cm2": {"Gd": 5.44, "Th": 1.81}, "method": "Learned potentials made this structure. NEP89 quenched the two films, and PET-MAD relaxed them, and then, with every mass set to 25 u, melted the middle of the stack at 5000 K, held it at 3200 K for 4.5 ps, cooled it to 1400 K in 9 ps and then to 100 K, and relaxed it. r²SCAN in VASP at 420 eV (PAW, Γ point, dipole correction) then relaxed it for up to 12 steps, towards 0.12 eV/Å. Atoms tagged 0 stayed where the potentials put them, and those tagged 2 moved as one body. A threshold shift is the vacuum step of a blank, which is the same stack with a layer of HfO₂, less this stack's. The learned potential is poor for open 4f shells, so it melted Y in place of Gd, and only the DFT relaxation tells the two apart. There Gd is trivalent, with its 4f electrons held in the core, so their levels are left out of the gap. Our DFT code has no PAW file of Eu, Gd or Yb with 4f in the core, so VASP calculated these cells. The undoped ones are our DFT code's.", "check_against_measurements": "This method missed its check: for six elements, differences between mean shifts were 0.32 V off, where 0.25 was allowed and predicting no change gives 0.44. That supports a large change's direction, and not its size. The other quantities are unchecked. Measured with Gd alone, in other stacks: about −0.35 V from a cap of unknown dose, though +0.11 V without the gate's silicon overlayer (Caraveo-Frescas et al., Applied Physics Letters, 2012). No measured shift was compared for Th.", "limits": "There is no silicon channel, gate metal or fixed charge, and the layer was put at the interface by hand. The potentials have no explicit long-range electrostatics. PET-MAD's energies favour large dipoles more than r²SCAN's do, so it probably exaggerates differences between layers. The slab's free faces can set its gap. The melt's height is fixed by an assumed volume for each oxide, which the added thickness mostly repeats.", "note": "This is one small glass. Its step scatters from glass to glass by 0.6 to 1.2 V, depending on the layer, so only the mean of many is a prediction. A state's shares are of its weight inside VASP's PAW spheres, and another division would give other shares.", "zero_of_the_shifts": "The blank only adds HfO₂ to HfO₂, which should shift nothing, yet its vacuum step lies 0.26 ± 0.05 V from that of the stack with no layer, for an unknown cause. So the zero of these shifts is unsure by about that much, and those from the blank were mostly more negative than the measured ones.", "threshold_shift_of_all_cells_V": {"mean": -0.355, "standard_error": 0.073, "cells": 128, "mean_from_the_stack_with_no_layer": -0.09}, "r2SCAN": {"vacuum_step_hafnia_less_silica_eV": -1.655, "slab_gap_eV": 4.185, "highest_filled_state_shares": {"Si": 0.01, "O": 0.97, "Hf": 0.0, "Gd": 0.03, "Th": 0.0}, "lowest_empty_state_shares": {"Si": 0.0, "O": 0.14, "Hf": 0.86, "Gd": 0.0, "Th": 0.0}, "threshold_shift_V": 0.282, "largest_force_left_eV_per_angstrom": 0.139, "dopants": {"Gd": {"effective_coordination_number": 5.77, "oxygen_bond_angstrom": 2.295, "share_of_its_oxygens_on_Si": 0.4, "share_of_its_oxygens_on_Hf": 0.67}, "Th": {"effective_coordination_number": 5.02, "oxygen_bond_angstrom": 2.3, "share_of_its_oxygens_on_Si": 0.5, "share_of_its_oxygens_on_Hf": 0.4}}, "Si_O_Si_bridges": 41, "oxygens_on_one_Si": 14, "O_O_bonds": 0}, "structure_from_the_learned_potentials": {"cell_angstrom": [10.5, 10.5, 29.0], "elements": "Si Si Si O Si O Si O O O O Si Si Si Si O O Si O Si Si O O Si O Si O O Si O O Si O Si O Si Si O Si Si Si O O O O O O O O Si O O O O Si O O O O O O O O O O O O O O O O O O Hf Hf O O O O O O O O O Hf O O O O O O O O Hf O O O Hf O Hf O O Hf O Hf Hf Hf O O O Hf O O Hf Hf O O Hf O O Hf Hf O O O Hf Hf O O Hf Hf O Hf O O O O Hf Hf O O Hf O O Gd O O Th O Gd Gd O O O O O Gd O O O O Gd O Th Gd", "tags": "101111000111011101011101101001101000010001110000010101001001000001010111211112112111222122212111221211221122222222112222112121111211212112121221111111111111111111111", "positions_angstrom": [[4.404, 6.264, 10.482], [4.583, 10.281, 5.966], [8.285, 7.004, 11.782], [3.165, 0.675, 9.784], [9.375, 9.282, 13.166], [8.026, 3.855, 10.029], [7.96, 3.932, 8.351], [3.571, 0.845, 5.208], [2.392, 4.998, 7.47], [0.512, 9.27, 13.154], [5.676, 6.674, 9.513], [5.519, 9.063, 14.873], [2.43, 1.911, 5.725], [5.616, 8.442, 11.833], [3.946, 0.27, 11.154], [5.108, 9.659, 10.897], [4.439, 0.126, 7.569], [1.376, 0.075, 12.664], [9.932, 1.533, 7.224], [8.337, 3.92, 11.741], [9.912, 10.397, 10.559], [4.541, 4.782, 11.014], [4.771, 2.489, 8.746], [3.722, 3.289, 15.848], [7.97, 5.468, 12.141], [3.667, 1.329, 8.37], [3.093, 6.483, 9.583], [2.744, 3.464, 5.296], [8.448, 7.494, 6.523], [8.88, 7.705, 13.167], [4.434, 3.218, 14.405], [3.612, 7.319, 6.253], [2.856, 10.126, 12.177], [7.721, 10.218, 5.784], [0.664, 5.128, 5.604], [2.115, 6.365, 8.301], [6.062, 6.389, 7.991], [7.142, 2.96, 12.304], [2.249, 4.91, 5.845], [8.604, 1.15, 8.078], [9.87, 1.815, 5.62], [4.725, 1.521, 11.842], [0.029, 9.148, 9.711], [8.9, 9.862, 11.708], [9.361, 3.34, 5.283], [0.924, 1.578, 5.155], [7.606, 2.42, 7.893], [9.434, 7.773, 7.8], [8.337, 8.736, 5.482], [10.089, 7.643, 9.26], [4.711, 6.505, 7.131], [1.534, 6.804, 17.868], [7.852, 10.403, 7.397], [0.588, 0.69, 11.355], [9.651, 4.77, 6.026], [9.295, 4.494, 7.599], [0.691, 6.509, 9.006], [6.132, 10.405, 5.439], [3.072, 6.178, 5.197], [9.784, 3.548, 12.312], [4.128, 8.732, 5.667], [7.008, 7.414, 7.216], [8.808, 6.131, 5.692], [6.715, 4.896, 7.981], [2.352, 7.602, 7.262], [9.555, 8.681, 16.375], [8.712, 0.802, 5.041], [1.586, 5.304, 14.585], [2.51, 1.845, 7.352], [9.041, 0.872, 9.599], [9.245, 7.028, 10.488], [1.497, 1.09, 13.911], [8.535, 1.702, 23.886], [3.01, 7.039, 19.792], [8.442, 10.241, 19.829], [4.481, 3.376, 18.738], [4.286, 5.366, 20.259], [8.505, 3.453, 21.931], [1.881, 8.814, 16.116], [6.819, 9.015, 15.893], [0.85, 8.688, 23.959], [4.373, 8.7, 20.278], [1.71, 0.186, 17.859], [2.174, 2.73, 15.797], [4.659, 5.19, 22.416], [8.538, 8.694, 23.895], [8.502, 10.442, 21.939], [1.553, 3.719, 18.299], [5.779, 3.444, 22.119], [3.289, 1.695, 23.898], [8.508, 6.952, 21.93], [4.247, 7.187, 18.152], [0.535, 6.947, 22.13], [2.897, 3.639, 19.855], [3.906, 4.768, 16.513], [9.62, 5.223, 20.32], [3.29, 8.686, 23.886], [7.249, 6.944, 23.512], [4.657, 1.305, 20.216], [9.915, 5.198, 22.417], [7.094, 2.771, 18.442], [4.735, 10.487, 14.892], [7.243, 3.448, 23.512], [3.256, 6.924, 21.938], [8.211, 6.981, 19.796], [2.978, 10.49, 19.738], [9.915, 8.693, 22.429], [3.249, 10.447, 21.941], [3.25, 3.435, 21.932], [3.288, 5.181, 23.892], [9.915, 1.696, 22.424], [0.848, 1.696, 23.954], [0.845, 5.196, 23.95], [7.246, 10.446, 23.52], [5.649, 8.769, 18.646], [9.379, 4.379, 15.367], [0.527, 3.446, 22.133], [2.0, 10.442, 23.529], [6.099, 8.691, 23.943], [0.528, 10.443, 22.146], [8.267, 3.614, 19.871], [8.183, 3.297, 16.541], [6.094, 5.195, 23.941], [9.408, 6.684, 18.146], [8.535, 5.202, 23.882], [0.379, 5.303, 18.676], [5.406, 1.6, 18.345], [7.177, 1.707, 15.728], [9.319, 1.698, 20.188], [1.998, 6.938, 23.522], [0.67, 8.844, 17.721], [1.845, 8.759, 19.582], [4.658, 1.695, 22.421], [6.962, 0.024, 18.322], [6.096, 1.701, 23.945], [7.1, 5.234, 19.852], [7.054, 8.701, 20.132], [4.666, 8.69, 22.419], [8.481, 10.493, 16.255], [5.774, 10.445, 22.135], [9.595, 8.626, 20.25], [1.999, 3.442, 23.52], [5.781, 6.94, 22.121], [9.449, 3.76, 18.216], [5.611, 3.103, 10.549], [4.477, 7.291, 11.76], [8.779, 10.251, 14.291], [2.785, 6.684, 15.808], [4.589, 7.802, 15.225], [0.34, 1.836, 18.358], [5.519, 5.263, 18.205], [9.627, 10.34, 18.198], [9.699, 1.714, 16.349], [1.996, 1.746, 19.985], [7.051, 4.963, 16.592], [7.01, 7.847, 11.325], [8.15, 6.94, 16.3], [1.763, 5.425, 20.139], [4.367, 1.99, 16.651], [4.31, 10.27, 18.114], [6.898, 7.248, 18.088], [2.762, 0.429, 15.849], [5.993, 8.969, 13.319], [0.51, 3.415, 14.265], [5.86, 1.79, 13.859]]}, "structure_after_r2SCAN": {"cell_angstrom": [10.5, 10.5, 29.0], "elements": "Si Si Si O Si O Si O O O O Si Si Si Si O O Si O Si Si O O Si O Si O O Si O O Si O Si O Si Si O Si Si Si O O O O O O O O Si O O O O Si O O O O O O O O O O O O O O O O O O Hf Hf O O O O O O O O O Hf O O O O O O O O Hf O O O Hf O Hf O O Hf O Hf Hf Hf O O O Hf O O Hf Hf O O Hf O O Hf Hf O O O Hf Hf O O Hf Hf O Hf O O O O Hf Hf O O Hf O O Gd O O Th O Gd Gd O O O O O Gd O O O O Gd O Th Gd", "tags": "101111000111011101011101101001101000010001110000010101001001000001010111211112112111222122212111221211221122222222112222112121111211212112121221111111111111111111111", "positions_angstrom": [[4.36, 6.314, 10.494], [4.583, 10.281, 5.966], [8.284, 7.124, 11.754], [3.106, 0.697, 9.758], [9.395, 9.39, 13.065], [8.028, 3.916, 10.015], [7.96, 3.932, 8.351], [3.571, 0.845, 5.208], [2.392, 4.998, 7.47], [0.53, 9.369, 13.12], [5.669, 6.613, 9.527], [5.477, 9.334, 14.72], [2.43, 1.911, 5.725], [5.616, 8.55, 11.733], [3.934, 0.336, 11.105], [5.082, 9.732, 10.774], [4.439, 0.126, 7.569], [1.386, 0.184, 12.609], [9.932, 1.533, 7.224], [8.303, 4.029, 11.707], [9.995, 10.404, 10.452], [4.37, 4.84, 11.058], [4.771, 2.489, 8.746], [3.604, 3.663, 15.55], [7.952, 5.587, 12.092], [3.667, 1.329, 8.37], [3.079, 6.577, 9.573], [2.744, 3.464, 5.296], [8.448, 7.494, 6.523], [8.815, 7.836, 13.186], [4.13, 3.618, 14.031], [3.612, 7.319, 6.253], [2.876, 10.2, 12.175], [7.721, 10.218, 5.784], [0.664, 5.128, 5.604], [2.115, 6.365, 8.301], [6.062, 6.389, 7.991], [7.087, 3.128, 12.305], [2.249, 4.91, 5.845], [8.604, 1.15, 8.078], [9.87, 1.815, 5.62], [4.698, 1.613, 11.748], [0.142, 9.18, 9.592], [8.981, 9.782, 11.542], [9.361, 3.34, 5.283], [0.924, 1.578, 5.155], [7.606, 2.42, 7.893], [9.434, 7.773, 7.8], [8.337, 8.736, 5.482], [10.132, 7.667, 9.236], [4.711, 6.505, 7.131], [1.349, 7.157, 17.604], [7.852, 10.403, 7.397], [0.621, 0.731, 11.268], [9.651, 4.77, 6.026], [9.295, 4.494, 7.599], [0.681, 6.481, 8.991], [6.132, 10.405, 5.439], [3.072, 6.178, 5.197], [9.754, 3.637, 12.23], [4.128, 8.732, 5.667], [7.008, 7.414, 7.216], [8.808, 6.131, 5.692], [6.715, 4.896, 7.981], [2.352, 7.602, 7.262], [9.512, 9.028, 16.033], [8.712, 0.802, 5.041], [1.48, 5.555, 14.486], [2.51, 1.845, 7.352], [9.07, 0.896, 9.58], [9.308, 7.133, 10.516], [1.468, 1.27, 13.794], [8.22, 2.09, 23.588], [2.751, 7.41, 19.511], [8.162, 10.628, 19.55], [4.132, 3.726, 18.376], [4.011, 5.708, 19.981], [8.19, 3.841, 21.634], [1.788, 9.138, 15.931], [6.81, 9.462, 15.684], [0.536, 9.076, 23.661], [4.107, 9.11, 19.996], [1.447, 0.499, 17.663], [2.11, 3.0, 15.718], [4.345, 5.578, 22.118], [8.224, 9.082, 23.597], [8.188, 10.829, 21.642], [1.291, 4.119, 18.034], [5.465, 3.832, 21.821], [2.975, 2.083, 23.6], [8.193, 7.34, 21.632], [4.023, 7.564, 17.922], [0.22, 7.334, 21.832], [2.629, 4.02, 19.572], [3.795, 5.144, 16.196], [9.372, 5.601, 20.029], [2.976, 9.073, 23.588], [6.934, 7.331, 23.214], [4.35, 1.743, 19.964], [9.6, 5.586, 22.119], [6.813, 3.212, 18.188], [4.626, 10.707, 14.721], [6.929, 3.836, 23.214], [2.941, 7.312, 21.64], [7.967, 7.381, 19.495], [2.706, 10.862, 19.474], [9.6, 9.081, 22.131], [2.935, 10.835, 21.643], [2.936, 3.822, 21.634], [2.974, 5.569, 23.594], [9.601, 2.084, 22.126], [0.534, 2.084, 23.656], [0.531, 5.584, 23.652], [6.932, 10.833, 23.222], [5.408, 9.155, 18.398], [9.235, 4.762, 15.132], [0.213, 3.834, 21.835], [1.685, 10.83, 23.231], [5.785, 9.079, 23.646], [0.214, 10.831, 21.848], [8.015, 4.016, 19.587], [8.032, 3.713, 16.264], [5.78, 5.582, 23.643], [9.216, 7.112, 17.873], [8.221, 5.59, 23.585], [0.145, 5.696, 18.4], [5.167, 2.006, 18.106], [7.166, 2.016, 15.502], [9.029, 2.08, 19.905], [1.684, 7.326, 23.225], [0.478, 9.157, 17.449], [1.599, 9.108, 19.348], [4.344, 2.083, 22.124], [6.602, 0.456, 18.255], [5.782, 2.089, 23.647], [6.878, 5.643, 19.58], [6.794, 9.047, 19.871], [4.352, 9.077, 22.121], [8.456, 10.89, 15.886], [5.46, 10.833, 21.837], [9.32, 9.021, 19.977], [1.684, 3.83, 23.223], [5.466, 7.328, 21.823], [9.199, 4.155, 17.935], [5.589, 3.255, 10.494], [4.485, 7.388, 11.725], [8.78, 10.55, 13.987], [2.658, 7.041, 15.554], [4.649, 8.041, 15.179], [0.109, 2.203, 18.108], [5.314, 5.626, 17.921], [9.31, 10.697, 17.872], [9.672, 2.135, 15.992], [1.738, 2.127, 19.717], [6.879, 5.317, 16.298], [7.01, 7.938, 11.248], [7.997, 7.307, 15.96], [1.501, 5.813, 19.868], [4.5, 2.423, 16.222], [4.036, 10.699, 17.829], [6.687, 7.665, 17.799], [2.691, 0.725, 15.734], [5.967, 9.148, 13.19], [0.428, 3.63, 14.188], [5.626, 2.107, 13.813]]}, "run_times": ["melt and quench of 2 cells with the learned potential PET-MAD, 64 runs (165 atoms): 2,091 to 6,829 s each on 4 vCPUs (AMD EPYC, Intel Xeon).", "r²SCAN relaxation in VASP, 128 runs (165 atoms): 1,042 to 4,880 s each on 16 vCPUs (AMD EPYC, Intel Xeon).", "HSE06 single point in VASP, 4 runs (165 atoms): 1,781 to 2,546 s each on 16 vCPUs (AMD EPYC)."]}